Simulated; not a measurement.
{"formula": "CaAu3Zn2", "space_group": "Cmcm", "property": "optical response and colour of a metal", "method": {"name": "r²SCAN", "program": "our DFT code", "known_error": "In our tests on 21 metals, its reflectance near 633 nm missed the measured one by 4 percentage points in the median, but by 19 to 28 in copper, TiN and AuAl₂, and in an earlier test by 38 in VN."}, "notes": ["The spectrum is that of independent particles, without local fields or spin–orbit coupling. The free electrons' damping isn't calculated, but taken as 0.1 eV. The transitions between bands are smeared by 0.1 eV, and their lifetimes, which would smooth peaks and dips, are left out.", "A reflectance is a flat surface's at normal incidence, and the colour is that of its mirror reflection in daylight. They and ε are means over polarisations. The film is free-standing and has that mean ε, and the sunlight is AM1.5G. The sphere is far smaller than the wavelength, and a value for a range is a mean over photon energy.", "r²SCAN puts the filled d bands of Au too high, so any transitions from them begin too low, in a true metal by some tenths of an eV.", "The lowest plasmon is taken as the first energy at which ε₁ rises through zero with an ε₂ under 2, or under 5 if that zero is sharp. The strongest peak of energy loss can lie far higher. Over 8 eV ε₁ often grazes zero, so the plasmon can be many eV wide, and another zero could have counted. Its energy hasn't been tested against measurement."], "structure": {"cell": {"a": 10.244, "b": 8.955, "c": 5.25}, "sites": [["Ca", "4c", 0, 0.2043, 0.25], ["Au", "4c", 0, 0.5581, 0.25], ["Au", "8g", 0.1871, 0.778, 0.25], ["Zn", "8e", 0.2765, 0, 0]], "relaxed_in": "r²SCAN", "starting_structure": "a calculated one from the Alexandria database"}, "values": {"unscreened_plasma_energy_of_free_electrons_eV": 4.71, "least_unscreened_plasma_energy_over_polarisations_eV": 3.79, "polarisation_of_plasmon_and_onset": "along b", "lowest_plasmon_eV": 8.01, "interband_onset_eV": null, "reflectance_percent": {"450 nm": 63, "550 nm": 70, "633 nm": 71, "650 nm": 71}, "permittivity_at_633_nm": {"ε1": -14, "ε2": 18}, "interband_ε2": {"0.5 eV": 82, "0.75 eV": 43, "1 eV": 30, "1.25 eV": 33, "1.5 eV": 30, "2 eV": 17, "3 eV": 7.0, "5 eV": 5.5}, "plasmonic_quality_−ε1/ε2_at_633_nm": 0.79, "colour_CIELAB": {"L*": 87, "a*": -3, "b*": 6, "C*": 6}, "sunlight_absorbed_by_an_opaque_piece_percent": 31, "daylight_through_a_10_nm_film_percent": 27, "width_of_hyperbolic_range_eV": 0.0, "absorption_of_a_small_sphere_in_water_um2_per_um3": {"400 to 700 nm": 22, "700 to 1350 nm": 4.1}, "mean_interband_ε2_from_800_to_2500_nm": 39}, "ground_state": {"method": "r²SCAN", "program": "our DFT code", "energy_above_hull_meV_per_atom": 33, "magnetic_order": "none"}, "repeats": [{"of": "a metal's optical spectrum", "report": ["Where the record gives no value, any figure that this repeat has for it isn't a value either.", "Optical spectrum by independent particles, in VASP with r²SCAN, on the structure that r²SCAN relaxed in our DFT code, without local fields or spin–orbit coupling. It takes from our DFT code what the highest bands add to ε₁. The free electrons' damping isn't calculated, but taken as 0.1 eV. VASP smears the transitions by 0.25 eV, against 0.1 in our DFT code, so more of the lowest ones' absorption can show at 0.5 eV.", "The free electrons' plasma energy is 4.44 eV (3.6 along a, 5.4 along b and 4.1 along c). The plasmon is given for light polarised along b, where the crystal conducts best. With the other transitions, the lowest plasmon lies at 8.09 eV, where that polarisation's ε₁ rises through zero and ε₂, with the free electrons' part, is 1.6. By axis, the lowest plasmons are: none under 8 eV (a zero at 0.99 eV is too damped) along a, none under 8 eV along b and 7.57 eV along c.", "The transitions between bands give a mean ε₂ of 98 at 0.5 eV, 34 at 1 eV, 18 at 2 eV, 7.0 at 3 eV and 5.2 at 5 eV. For light polarised along b, their ε₂ is already over 1 at 0.3 eV, the lowest energy that is looked at, so no onset is given. A clear window, in which it stays under 1 just above the plasmon, is looked for only where the plasmon lies under 5 eV.", "At 633 nm (1.96 eV) the mean ε is −14 + 19i, so that −ε₁/ε₂ is 0.72, and a flat surface reflects 70%, as a mean over polarisations. By axis, ε is −8.9 + 22i along a, −22 + 15i along b and −10 + 20i along c. By axis it reflects 64% along a, 80% along b and 65% along c, a contrast of 16 points.", "It reflects 63% at 450 nm, 69% at 550 nm and 70% at 650 nm. In daylight that is a lightness L* of 87, with a* = −2 (red is positive and green negative) and b* = 5 (yellow is positive and blue negative), for a chroma of 5.", "An opaque piece absorbs 32% of sunlight (AM1.5G), and a free film 10 nm thick, with its ε averaged over directions, would pass 26% of daylight.", "A sphere of it in water, far smaller than the wavelength, has a cross-section for absorption, in μm² for each μm³, of 21 from 400 to 700 nm and 4.2 from 700 to 1350 nm, as means over photon energy. It has no strong, clear peak between 0.5 and 5 eV, but rises to 93 by 5 eV. The sphere's plasmon needs ε₁ near −3.5 and a small ε₂.", "From 800 to 2500 nm the transitions between bands give a mean ε₂ of 43. Within that range their ε₂ is 98 at 0.5 eV, 49 at 0.75 eV, 34 at 1 eV, 30 at 1.25 eV and 29 at 1.5 eV.", "From 7.58 eV to 8 eV, the highest that is looked at, ε₁ is negative for one polarisation and positive for another, and that is the widest of several such stretches. But to count as hyperbolic it has to be larger in size than ε₂ in both, and no such range is 0.05 eV wide. Within that stretch it comes nearest at 7.94 eV, where ε is 0.19 + 2.1i along a, −0.23 + 1.6i along b and 0.27 + 2.0i along c.", "These values are from the mean of the spectra on several k-meshes, whose plasma energies are 4.3, 4.5 and 4.6 eV."]}], "notes_on_the_results": {"notes": ["The free electrons' plasma energy is 4.71 eV (3.8 along a, 5.5 along b and 4.6 along c). The plasmon is given for light polarised along b, where the crystal conducts best. With the transitions between bands, the lowest plasmon lies at 8.01 eV, where that polarisation's ε₁ rises through zero and ε₂, with the free electrons' part, is 1.6. By axis, the lowest plasmons are: none under 8 eV (a zero at 1.00 eV is too damped) along a, none under 8 eV along b and 7.55 eV along c.", "For light polarised along b, the ε₂ of the transitions between bands is already over 1 at 0.3 eV, the lowest energy that is looked at, so no onset is given. A clear window, in which it stays under 1 just above the plasmon, is looked for only where the plasmon lies under 5 eV.", "At 633 nm, by axis, ε is −9.2 + 21i along a, −22 + 14i along b and −12 + 19i along c. Depending on the polarisation, it reflects 64% along a, 81% along b and 67% along c, a contrast of 17 points.", "The absorption of a small sphere of it in water has no strong, clear peak between 0.5 and 5 eV, but rises to 90 μm² per μm³ by 5 eV. The sphere's plasmon needs ε₁ near −3.5 and a small ε₂.", "From 1.00 eV to 1.44 eV, ε₁ is negative for one polarisation and positive for another, and that is the widest of several such stretches. But to count as hyperbolic it has to be larger in size than ε₂ in both, and no such range is 0.05 eV wide. Within that stretch it comes nearest at 1.16 eV, where ε is 6.9 + 31i along a, −24 + 34i along b and −8.7 + 29i along c."]}, "run_times": {"this_property": ["Our DFT code, r²SCAN single point with independent-particle optics (12 atoms, 250 k-points, 172 bands, k·p interpolation between the k-points): 2.5 min on 4 vCPUs (AMD EPYC)."]}}